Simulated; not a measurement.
{"series": "Exchange of hydroxide, oxide or water for HSO₄⁻, and a proton, to give Nb(V) with n × sulfate, at a net charge of 0", "what_changes": "the number of ligands, n", "about": "These values are gathered from the members' own records, and the series may have further members that aren't given here. A pair of members is compared in the methods that have both. The methods disagree on it if two put it in opposite orders, each by more than any stated margin, and it's otherwise too close to tell if one is within that margin. Signs are counted likewise. A percentage is null where the mean size is within the margin. Agreement between methods doesn't show that they're right.", "quantities": [{"quantity": "log₁₀ K of exchange, with 12 outer waters", "methods_and_checks": ["Single points in def2-TZVPD and SMD water, with any CCSD(T) in a local approximation (DLPNO) and near its basis limit, on B3LYP-D4's structures and vibrations of the lowest forms that a learned potential proposed, at 25 °C. Any CCSD(T) has ωB97M-V's outer waters. All methods share their arrangements, which scatter by about 6 kJ/mol a solute, so small differences between members may be chance. We found too few measured constants of this sort to check it. As a rough guide, this is the check of our binding constants. Against 553 binding constants that were measured, or follow from measured constants, ωB97M-V's values with 12 outer waters were 2.5 powers of ten off on average (50% of their mean size), with a mean error of +1.8.", "The local approximation can err more for a metal's oxo ions than for other species. On seven such reactions it was within 0.04 eV of canonical CCSD(T) for four, and off by 1.0, 2.2 and 2.3 powers of ten for the rest, the last being for HMnO₄'s pKa with no outer waters, which it puts at −2.0 against the canonical −4.3 (about 50% off)."], "members": [{"member": "n = 1", "note": "[NbO(OH)₃(H₂O)₂] + HSO₄⁻ + H⁺ ⇌ [Nb(SO₄)(OH)₃(H₂O)₂] + H₂O.", "ωB97M-V": 4.5, "PBE0-D3(BJ)": 4.7, "r²SCAN-D4": 3.7}, {"member": "n = 2", "note": "[Nb(SO₄)(OH)₃(H₂O)₂] + HSO₄⁻ + H⁺ ⇌ [NbO(HSO₄)(SO₄)(H₂O)₃] + H₂O.", "ωB97M-V": -4.4, "PBE0-D3(BJ)": -5.9, "r²SCAN-D4": -8.0}]}, {"quantity": "log₁₀ K of exchange, with no outer waters", "methods_and_checks": ["Single points in def2-TZVPD and SMD water, with any CCSD(T) in a local approximation (DLPNO) and near its basis limit, on B3LYP-D4's structures and vibrations of the lowest forms that a learned potential proposed, at 25 °C. Each species' form was chosen by ωB97M-V, allowing for outer waters, and so needn't be its lowest without them, or in another method. We found too few measured constants of this sort to check it. As a rough guide, this is the check of our binding constants. Against 553 binding constants that were measured, or follow from measured constants, ωB97M-V's values with no outer waters were 9.3 powers of ten off on average (185% of their mean size), with a mean error of +9.3.", "The local approximation can err more for a metal's oxo ions than for other species. On seven such reactions it was within 0.04 eV of canonical CCSD(T) for four, and off by 1.0, 2.2 and 2.3 powers of ten for the rest, the last being for HMnO₄'s pKa with no outer waters, which it puts at −2.0 against the canonical −4.3 (about 50% off)."], "members": [{"member": "n = 1", "note": "[NbO(OH)₃(H₂O)₂] + HSO₄⁻ + H⁺ ⇌ [Nb(SO₄)(OH)₃(H₂O)₂] + H₂O.", "PBE0-D3(BJ)": 4.5, "r²SCAN-D4": 3.9, "LC-ωPBE-D3(BJ)": 4.3}, {"member": "n = 2", "note": "[Nb(SO₄)(OH)₃(H₂O)₂] + HSO₄⁻ + H⁺ ⇌ [NbO(HSO₄)(SO₄)(H₂O)₃] + H₂O.", "ωB97M-V": -3.7, "PBE0-D3(BJ)": -2.7, "r²SCAN-D4": -4.5, "LC-ωPBE-D3(BJ)": -1.4}]}, {"quantity": "the product's shortest bond from the centre to that ligand, in Å", "methods_and_checks": ["B3LYP-D4 in C-PCM water, with no outer waters. Each species' form was chosen by ωB97M-V, allowing for outer waters, and so needn't be its lowest without them, or in another method."], "members": [{"member": "n = 1", "note": "In [Nb(SO₄)(OH)₃(H₂O)₂].", "B3LYP-D4": 1.999}, {"member": "n = 2", "note": "In [NbO(HSO₄)(SO₄)(H₂O)₃].", "B3LYP-D4": 2.123}]}]}